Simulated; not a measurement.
{"formula": "CsEuFeO3", "space_group": "Cmcm", "property": "band gap", "method": {"name": "HSE06, without phonons or spin–orbit coupling", "program": "dft", "known_error": "In our tests HSE06 and r²SCAN disagreed on which magnets are half-metals, as on Co₂MnSi and Co₂FeSi, and we have no test of one spin's gap against measurement."}, "notes": ["HSE06 exaggerates a metal's splitting of the spins, and can make a half-metal of one that really has no such gap, or no moments.", "The calculation keeps the crystal's symmetry, so it could miss a gap that needs orbitals or charges to order, or atoms to pair.", "The remaining notes are on the crystal's structure and ground state.", "r²SCAN can make the volume of a compound of divalent Eu 5% too small.", "r²SCAN+U can choose the wrong magnetic order, or give one to a crystal that really has none."], "caution": "Some of these results are doubtful; see the notes after them.", "structure": {"cell": {"a": 3.611, "b": 13.339, "c": 9.825}, "sites": [["Cs", "4c", 0, 0.2591, 0.25], ["Eu", "4a", 0, 0, 0], ["Fe", "4c", 0, 0.5299, 0.25], ["O", "4c", 0, 0.9614, 0.25], ["O", "8f", 0, 0.3987, 0.5854]], "relaxed_in": "r²SCAN+U (U = 2.5 eV on Fe)", "starting_structure": "a calculated one from the Open Quantum Materials Database"}, "values": {"band_gap_eV": 0.0, "gap_of_one_spin_eV": 4.26, "sizes_of_the_largest_moments_within_atomic_spheres_μB": {"Eu": 6.46, "Fe": 3.58, "O": 0.23}}, "ground_state": {"method": "r²SCAN+U", "program": "dft", "energy_above_hull_meV_per_atom": 116, "band_gap_eV": 0.0, "magnetic_order": "ferrimagnetic", "kind_of_order_is_decided_in_this_method": false}, "notes_on_the_results": {"notes": ["Those differ slightly, which adds to the error of any difference between the runs, and can by itself fail a check.", "The bands touch, cross or nearly do, so any gap is under 0.05 eV.", "The band edges aren't followed once the gap has closed, so how far the bands overlap or have crossed is unknown.", "It is a half-metal in HSE06: the minority spin has a gap of 4.26 eV, with the Fermi level about 2.9 eV above the gap's lower edge.", "In r²SCAN+U it is a half-metal too.", "The remaining notes are on the crystal's structure and ground state.", "Started from a learned potential's guess instead, DFT relaxes the crystal into another form, with space group Cmcm and 19.27 Å³ per atom, which is 16 meV per atom lower.", "Another structure of this formula, one from OQMD in space group Cmcm too, with much the same sites but 2% smaller in volume, lies 16 meV per atom below the crystal.", "The magnetic order is undecided, since the lowest states are too close to rank with confidence.", "r²SCAN puts europium's filled 4f states too high, which often closes a gap, and then makes its magnetic order unreliable. In that functional the crystal's electrons nearly fill whole bands, so the real one may well be a semiconductor."]}, "run_times": {"this_property": ["HSE06 single point with band energies, 2 runs (12 atoms, 80 k-points, bands at 4 k-points, spin-polarised): 19 to 38 min each on 16 vCPUs (Intel Xeon).", "PBEsol+U single point (12 atoms, 12 k-points, spin-polarised): 17 s on 4 vCPUs (Intel Xeon).", "PBEsol+U search for the lowest filling of the orbitals (12 atoms, 12 k-points, spin-polarised, light settings): 62 s on 4 vCPUs (Intel Xeon).", "PBEsol+U single point (12 atoms, 12 k-points, spin-polarised): 8 s on 4 vCPUs (Intel Xeon).", "Together these used 15 vCPU-hours."]}}